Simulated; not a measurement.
{"formula": "Ac2PaSnN5", "space_group": "Cmc2_1", "property": "orbital make-up of the electronic states", "method": {"name": "r²SCAN, with Löwdin's projections of the states", "program": "our DFT code", "known_error": "In our tests on 61 crystals, our DFT code and VASP agreed within 0.05 eV on a centre and 1 point on a share nine times in ten, but another choice of orbitals often changes a share by 10 to 60% of itself, and typically moves a centre by 0.1 eV, or by 0.3 for an early metal's d and 0.7 for a metal's p."}, "notes": ["Our DFT code projects the states on free atoms' orbitals, made orthogonal by Löwdin's method, and our own script averages over energy, so counts and shares are approximate.", "A shell's centre is the mean energy of the middle 80% of its filled states, over all its element's atoms, and its marks are the means around their 10% and 90% points. Its count includes its share of the bonds, so a formally empty shell has one too.", "What a shell has below the lowest energy that is counted, as in the 2s bands of N, O and F, is left out, so its count can be short.", "Energies are from the valence-band top, and states are counted down to −12 eV, or −17 for Sn 5s. A shell may have gaps between its marks, so its centre is a mean and needn't be a level. Weight in a distant band can pull a mark far out, and the centre too.", "In reality the 5f states of Pa are much changed by spin–orbit coupling and by correlation, which are left out, so their figures are only a rough guide.", "The shares of the highest filled and the lowest empty state are means over any states that are degenerate with them. Those within 0.3 eV can differ, since a flatter band nearby can outweigh that state.", "The rest of the states lies in shells that aren't named, such as most elements' outer s, or in no orbital, as between the atoms. Most metals' empty p shells aren't projected on, so their neighbours' counts and shares take in part of that weight.", "The d shells of Ac and Pa are wide enough to take in part of the neighbours' states, so their weight in the filled states can be too high.", "The f shell of Ac is empty in the free atom, so its count is mixed in from other states, and its weight in the filled states depends much on the projection.", "r²SCAN puts the empty f levels of Ac too low, so their share of the lowest empty states can be too high.", "These states are calculated without spin–orbit coupling, which would split Sn 5p.", "The remaining notes are on the crystal's structure and ground state.", "Few compounds of Pa have been made, so a missing competing phase is likelier than usual.", "The gap in r²SCAN is typically 20 to 30% too narrow, by our tests.", "With spin–orbit coupling a gap in r²SCAN is usually too narrow, so it needn't be nearer the real one than the gap without."], "structure": {"cell": {"a": 3.591, "b": 14.991, "c": 11.137}, "sites": [["Ac", "4a", 0, 0.1136, 0], ["Ac", "4a", 0, 0.1301, 0.4128], ["Pa", "4a", 0, 0.2168, 0.6966], ["Sn", "4a", 0, 0.4894, 0.2282], ["N", "4a", 0, 0.0576, 0.6536], ["N", "4a", 0, 0.2822, 0.0689], ["N", "4a", 0, 0.2961, 0.323], ["N", "4a", 0, 0.3699, 0.6924], ["N", "4a", 0, 0.498, 0.9131]], "relaxed_in": "r²SCAN", "starting_structure": "a calculated one from the Alexandria database"}, "values": {"filled_shells": {"Ac 6d": {"electrons_per_atom": 1.3, "centre_eV": -2.06, "lower_mark_eV": -6.6, "upper_mark_eV": -0.7}, "Ac 5f": {"electrons_per_atom": 0.4, "centre_eV": -2.01, "lower_mark_eV": -8.3, "upper_mark_eV": -0.4}, "Pa 6d": {"electrons_per_atom": 2.0, "centre_eV": -2.52, "lower_mark_eV": -7.2, "upper_mark_eV": -0.8}, "Pa 5f": {"electrons_per_atom": 1.6, "centre_eV": -1.15, "lower_mark_eV": -4.2, "upper_mark_eV": -0.3}, "Sn 5s": {"electrons_per_atom": 0.9, "centre_eV": -7.94, "lower_mark_eV": -15.1, "upper_mark_eV": -4.6}, "Sn 5p": {"electrons_per_atom": 1.2, "centre_eV": -3.35, "lower_mark_eV": -7.2, "upper_mark_eV": -1.7}, "N 2p": {"electrons_per_atom": 3.9, "centre_eV": -1.69, "lower_mark_eV": -3.8, "upper_mark_eV": -0.4}}, "shares_within_0.3_eV_of_the_valence_band_top_percent": {"N 2p": 72, "Pa 5f": 12, "Ac 6d": 4, "Ac 5f": 3, "Pa 6d": 1, "the rest": 8}, "shares_within_0.3_eV_of_the_conduction_band_bottom_percent": {"Ac 6d": 48, "Pa 6d": 12, "N 2p": 9, "Pa 5f": 8, "Ac 5f": 7, "Sn 5s": 4, "Sn 5p": 2, "the rest": 9}, "shares_of_the_highest_filled_state_percent": {"N 2p": 70, "Pa 5f": 17, "Ac 6d": 3, "Ac 5f": 2, "the rest": 8}, "shares_of_the_lowest_empty_state_percent": {"Ac 6d": 60, "Pa 6d": 14, "Ac 5f": 7, "Pa 5f": 6, "N 2p": 6, "Sn 5s": 1, "the rest": 6}}, "ground_state": {"method": "r²SCAN", "program": "our DFT code", "energy_above_hull_meV_per_atom": 0, "magnetic_order": "none"}, "run_times": {"this_property": ["Our DFT code, r²SCAN single point with density of states (18 atoms, 147 k-points, 1,280-point k-mesh for the density of states): 3.2 min on 16 vCPUs (Intel Xeon)."]}}